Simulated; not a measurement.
{"formula": "(XeF2)(N2O4)", "space_group": "P-1", "property": "orbital make-up of the electronic states", "method": {"name": "r²SCAN+rVV10, with Löwdin's projections of the states", "program": "our DFT code", "known_error": "In our tests on 61 crystals, our DFT code and VASP agreed within 0.05 eV on a centre and 1 point on a share nine times in ten, but another choice of orbitals often changes a share by 10 to 60% of itself, and typically moves a centre by 0.1 eV, or by 0.3 for an early metal's d and 0.7 for a metal's p."}, "notes": ["Our DFT code projects the states on free atoms' orbitals, made orthogonal by Löwdin's method, and our own script averages over energy, so counts and shares are approximate.", "A shell's centre is the mean energy of the middle 80% of its filled states, over all its element's atoms, and its marks are the means around their 10% and 90% points. Its count includes its share of the bonds, so a formally empty shell has one too.", "What a shell has below the lowest energy that is counted, as in the 2s bands of N, O and F, is left out, so its count can be short.", "Energies are from the valence-band top, and states are counted down to −12 eV. A shell may have gaps between its marks, so its centre is a mean and needn't be a level. Weight in a distant band can pull a mark far out, and the centre too.", "The shares of the highest filled and the lowest empty state are means over any states that are degenerate with them. Those within 0.3 eV can differ, since a flatter band nearby can outweigh that state.", "The rest of the states lies in shells that aren't named, such as most elements' outer s, or in no orbital, as between the atoms.", "These states are calculated without spin–orbit coupling, which would split Xe 5p.", "The remaining notes are on the crystal's structure and ground state.", "In a crystal of molecules, the gap in r²SCAN+rVV10 was typically 35 to 45% narrower than by G₀W₀ in our tests."], "values": {"filled_shells": {"Xe 5p": {"electrons_per_atom": 4.6, "centre_eV": -2.95, "lower_mark_eV": -6.0, "upper_mark_eV": -1.0}, "N 2p": {"electrons_per_atom": 1.9, "centre_eV": -7.21, "lower_mark_eV": -8.5, "upper_mark_eV": -3.7}, "O 2p": {"electrons_per_atom": 4.2, "centre_eV": -3.99, "lower_mark_eV": -8.4, "upper_mark_eV": -0.8}, "F 2p": {"electrons_per_atom": 5.5, "centre_eV": -3.06, "lower_mark_eV": -5.6, "upper_mark_eV": -1.3}}, "shares_within_0.3_eV_of_the_valence_band_top_percent": {"O 2p": 76, "N 2p": 11, "Xe 5p": 4, "F 2p": 1, "the rest": 8}, "shares_within_0.3_eV_of_the_conduction_band_bottom_percent": {"O 2p": 33, "Xe 5p": 27, "N 2p": 22, "F 2p": 14, "the rest": 4}, "shares_of_the_highest_filled_state_percent": {"O 2p": 71, "N 2p": 11, "Xe 5p": 10, "F 2p": 1, "the rest": 7}, "shares_of_the_lowest_empty_state_percent": {"O 2p": 34, "Xe 5p": 27, "N 2p": 22, "F 2p": 13, "the rest": 4}}, "structure": {"cell": {"a": 4.544, "b": 5.008, "c": 6.187, "alpha": 79.25, "beta": 88.39, "gamma": 80.56}, "sites": [["Xe", "1a", 0, 0, 0], ["N", "2i", 0.4984, 0.6373, 0.5727], ["O", "2i", 0.2829, 0.8082, 0.5347], ["O", "2i", 0.2885, 0.3907, 0.314], ["F", "2i", 0.2964, 0.233, 0.8536]], "relaxed_in": "r²SCAN+rVV10", "starting_structure": "a measured one from the Crystallography Open Database"}, "ground_state": {"method": "r²SCAN+rVV10", "program": "our DFT code", "energy_above_hull_meV_per_atom": 106, "magnetic_order": "none"}, "run_times": {"this_property": ["Our DFT code, r²SCAN+rVV10 single point with density of states (9 atoms, 120 k-points, 1,404-point k-mesh for the density of states): 21 s on 16 vCPUs (Intel Xeon)."]}}